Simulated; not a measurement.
{"formula": "C2H6Se2", "space_group": "Fdd2", "property": "electric field gradients and quadrupole couplings", "method": {"name": "r²SCAN+rVV10", "program": "dft", "known_error": "In our tests on 74 crystals, 83 quadrupole couplings of various elements lay typically 10% from the measured ones, and within 25% four times in five, though small ones can be far off."}, "notes": ["The gradients are for atoms at rest. Vzz is the tensor's principal value of largest size. A coupling is the size of eQVzz/h, for the isotope's tabulated quadrupole moment Q (Stone, IAEA, INDC(NDS)-0833, 2021). A site's number counts its element's sites in the structure's order.", "Our tests had no ²H. Where water or a CH₃, NH₃ or NH₄ group turns, a measured coupling is an average, and can be far smaller.", "The remaining notes are on the crystal's structure and ground state.", "In a crystal of molecules, the gap in r²SCAN+rVV10 was typically 35 to 45% narrower than by G₀W₀ in our tests."], "structure": {"cell": {"a": 17.396, "b": 21.96, "c": 5.122}, "sites": [["C", "16b", 0.0428, 0.0952, 0], ["C", "16b", 0.0691, 0.2375, 0.5074], ["H", "16b", 0.0091, 0.3836, 0.4232], ["H", "16b", 0.0133, 0.2192, 0.562], ["H", "16b", 0.0348, 0.0461, 1.0158], ["H", "16b", 0.0586, 0.1135, 0.1899], ["H", "16b", 0.0683, 0.2871, 0.5165], ["H", "16b", 0.0859, 0.2227, 0.3129], ["Se", "16b", 0.1034, 0.4613, 0.0108], ["Se", "16b", 0.1274, 0.1062, 0.7516]], "relaxed_in": "r²SCAN+rVV10", "starting_structure": "a calculated one from the Materials Project"}, "values": {"sites": {"C1": {"Vzz_1e21_V_per_m2": 2.77, "asymmetry": 0.16}, "C2": {"Vzz_1e21_V_per_m2": 2.81, "asymmetry": 0.15}, "H1": {"Vzz_1e21_V_per_m2": 2.8, "asymmetry": 0.01, "Vzz_axis": "towards a neighbouring C", "isotope": "2H", "quadrupole_coupling_size_MHz": 0.193, "highest_NQR_line_MHz": 0.145}, "H2": {"Vzz_1e21_V_per_m2": 2.81, "asymmetry": 0.02, "Vzz_axis": "towards a neighbouring C", "isotope": "2H", "quadrupole_coupling_size_MHz": 0.194, "highest_NQR_line_MHz": 0.146}, "H3": {"Vzz_1e21_V_per_m2": 2.83, "asymmetry": 0.02, "Vzz_axis": "towards a neighbouring C", "isotope": "2H", "quadrupole_coupling_size_MHz": 0.195, "highest_NQR_line_MHz": 0.148}, "H4": {"Vzz_1e21_V_per_m2": 2.8, "asymmetry": 0.02, "Vzz_axis": "towards a neighbouring C", "isotope": "2H", "quadrupole_coupling_size_MHz": 0.194, "highest_NQR_line_MHz": 0.146}, "H5": {"Vzz_1e21_V_per_m2": 2.83, "asymmetry": 0.03, "Vzz_axis": "along b (towards a neighbouring C)", "isotope": "2H", "quadrupole_coupling_size_MHz": 0.195, "highest_NQR_line_MHz": 0.148}, "H6": {"Vzz_1e21_V_per_m2": 2.78, "asymmetry": 0.02, "Vzz_axis": "towards a neighbouring C", "isotope": "2H", "quadrupole_coupling_size_MHz": 0.192, "highest_NQR_line_MHz": 0.145}, "Se1": {"Vzz_1e21_V_per_m2": -61.3, "asymmetry": 0.52}, "Se2": {"Vzz_1e21_V_per_m2": -61.2, "asymmetry": 0.53}}}, "ground_state": {"method": "r²SCAN+rVV10", "program": "dft", "energy_above_hull_meV_per_atom": 94, "magnetic_order": "none"}, "run_times": {"this_property": ["r²SCAN+rVV10 single point with electric field gradients (40 atoms, 160 k-points): 29 s on 16 vCPUs (AMD EPYC)."]}}